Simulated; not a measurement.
{"formula": "YScGa6", "space_group": "P4/mmm", "property": "orbital make-up of the electronic states", "method": {"name": "r²SCAN, with Löwdin's projections of the states", "program": "our DFT code", "known_error": "In our tests on 61 crystals, our DFT code and VASP agreed within 0.05 eV on a centre and 1 point on a share nine times in ten, but another choice of orbitals often changes a share by 10 to 60% of itself, and typically moves a centre by 0.1 eV, or by 0.3 for an early metal's d and 0.7 for a metal's p."}, "notes": ["Our DFT code projects the states on free atoms' orbitals, made orthogonal by Löwdin's method, and our own script averages over energy, so counts and shares are approximate.", "A shell's centre is the mean energy of the middle 80% of its filled states, over all its element's atoms, and its marks are the means around their 10% and 90% points. Its count includes its share of the bonds, so a formally empty shell has one too.", "Energies are from the Fermi level, and states are counted down to −17 eV. A shell may have gaps between its marks, so its centre is a mean and needn't be a level. Weight in a distant band can pull a mark far out, and the centre too.", "Densities of states are of both spins, and are converged to about 5%, except beside narrow peaks and in dips. Those at the Fermi level are averaged over about 0.1 eV, so beside a steep edge they take in its tail.", "The rest of the states lies in shells that aren't named, such as most elements' outer s, or in no orbital, as between the atoms. Most metals' empty p shells aren't projected on, so their neighbours' counts and shares take in part of that weight.", "The d shells of Y and Sc are wide enough to take in part of the neighbours' states, so their weight in the filled states and at the Fermi level can be too high."], "values": {"filled_shells": {"Y 4d": {"electrons_per_atom": 2.5, "centre_eV": -2.78, "lower_mark_eV": -6.9, "upper_mark_eV": -0.5}, "Sc 3d": {"electrons_per_atom": 2.1, "centre_eV": -2.2, "lower_mark_eV": -6.2, "upper_mark_eV": -0.4}, "Ga 4s": {"electrons_per_atom": 1.1, "centre_eV": -6.25, "lower_mark_eV": -9.7, "upper_mark_eV": -2.2}, "Ga 4p": {"electrons_per_atom": 2.0, "centre_eV": -3.55, "lower_mark_eV": -8.3, "upper_mark_eV": -0.9}}, "states_at_the_fermi_level_per_eV_per_atom": 0.43, "mean_states_per_eV_per_atom_in_ranges_from_the_fermi_level": {"−1.5 to 0 eV": 0.38, "−0.3 to 0 eV": 0.4, "0 to 0.3 eV": 0.36, "0 to 1.5 eV": 0.39}, "shares_at_the_fermi_level_percent": {"Ga 4p": 45, "Ga 4s": 22, "Sc 3d": 17, "Y 4d": 13, "the rest": 3}, "states_at_the_fermi_level_per_eV_per_atom_of_its_element": {"Y 4d": 0.44, "Sc 3d": 0.59, "Ga 4s": 0.12, "Ga 4p": 0.26}}, "structure": {"cell": {"a": 4.166, "c": 8.305}, "sites": [["Y", "1a", 0, 0, 0], ["Sc", "1b", 0, 0, 0.5], ["Ga", "1c", 0.5, 0.5, 0], ["Ga", "1d", 0.5, 0.5, 0.5], ["Ga", "4i", 0, 0.5, 0.26]], "relaxed_in": "r²SCAN", "starting_structure": "a calculated one from the Alexandria database"}, "ground_state": {"method": "r²SCAN", "program": "our DFT code", "energy_above_hull_meV_per_atom": 31, "magnetic_order": "none"}, "notes_on_the_results": {"notes": ["Within 1.5 eV of the Fermi level the density of states, per eV and atom and averaged over about 0.1 eV, is highest (0.57) at the lower end of that range. Within 1.5 eV of the Fermi level it is lowest (0.24) at +0.35 eV."]}, "run_times": {"this_property": ["Our DFT code, r²SCAN single point with density of states (8 atoms, 405 k-points, 2,048-point k-mesh for the density of states): 13 s on 16 vCPUs (AMD EPYC)."]}}